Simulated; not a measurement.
{"formula": "La3Zn2In2", "space_group": "C2/m", "property": "a calculation that gave no result", "of": {"calculation": "magnetocrystalline anisotropy", "settings": {"functional": "r2SCAN", "self-consistent": false}}, "method": {"name": "magnetocrystalline anisotropy, for the crystal as relaxed in r²SCAN", "program": "dft"}, "caution": "The crystal's structure or ground state is in some doubt; see the notes after the results.", "structure": {"cell": {"a": 12.472, "b": 4.027, "c": 8.677, "beta": 113.71}, "sites": [["La", "2a", 0, 0, 0], ["La", "4i", 0.1979, 0, 0.6572], ["Zn", "4i", 0.3138, 0, 0.0579], ["In", "4i", 0.4713, 0, 0.6601]], "relaxed_in": "r²SCAN", "starting_structure": "a calculated one from the Alexandria database"}, "ground_state": {"method": "r²SCAN", "program": "dft", "energy_above_hull_meV_per_atom": 61, "magnetic_order": "ferromagnetic", "kind_of_order_is_decided_in_this_method": false}, "notes_on_the_results": {"notes": ["The anisotropy is not settled, since the spins' response to spin–orbit coupling could not be solved.", "The remaining notes are on the crystal's structure and ground state.", "Started from a learned potential's guess instead, DFT relaxes the crystal into another form, with space group C2/m and 28.24 Å³ per atom, which is 9 meV per atom lower, and which the energy above the hull doesn't count.", "The magnetic order is undecided, since a rougher run with opposed spins, which are slight within the atomic spheres, ended near or below parallel spins and wasn't followed up. DFT often gives a metal weak moments that the real one lacks, so this one's may not be real."]}, "run_times": {"this_calculation": ["r²SCAN single point with force-theorem magnetic anisotropy, stopped by an error (7 atoms, 240 k-points, spin-polarised): 49 s on 16 vCPUs (AMD EPYC)."]}}